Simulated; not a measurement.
{"formula": "TlHgNpBr6", "space_group": "P312", "property": "magnetic ground state among collinear orders", "method": {"name": "r²SCAN+rVV10", "program": "dft", "known_error": "On compounds of Ce, Yb and the actinides in our tests, it told rightly whether a magnet has a net moment or is an antiferromagnet in 29 of 41, and gave moments to 30 of 43 that have no magnetic order."}, "notes": ["The moments are spins alone, and a site's is that within a sphere whose radius is about 0.4 of its atom's shortest bond.", "The values with spin–orbit coupling rest on a further run, with no atom moved and the spins started along c. All the others leave it out. A small change in an actinide's spin doesn't show that the coupling matters little.", "A partly filled 5f shell has several states in r²SCAN, and a calculation can end in one that is up to 0.1 eV per atom above the lowest, with another gap and another ranking of the magnetic orders.", "The moments on neptunium are the spins alone, without the orbital moment, which opposes the spin and is usually as large or larger. The real moments on neptunium, and their order, may be quite different, or they may vanish.", "r²SCAN puts the filled 5f levels of neptunium too high and the empty ones too low, so the real gap may be much wider than r²SCAN's, as it was by 1.5 to 2 eV in our tests of three dioxides.", "With spin–orbit coupling a gap in r²SCAN+rVV10 is usually too narrow, so it needn't be nearer the real one than the gap without."], "caution": "Some of these results are doubtful; see the notes after them.", "values": {"magnetic_order": "antiferromagnetic", "kind_of_order_is_decided_in_this_method": false, "net_moment_μB_per_formula_unit": 0.0, "site_moments_μB": {"Np": [3.72, -3.72]}, "with_spin_orbit": {"sizes_of_spin_moments_μB": {"Np": 3.57}}, "without_it_on_the_same_k_points": {"sizes_of_spin_moments_μB": {"Np": 3.72}}}, "structure": {"cell": {"a": 7.401, "c": 6.494}, "sites": [["Tl", "1a", 0, 0, 0], ["Hg", "1d", "1/3", "2/3", 0.5], ["Np", "1e", "2/3", "1/3", 0], ["Br", "6l", 0.3655, 0.0035, 0.7382]], "relaxed_in": "r²SCAN+rVV10", "starting_structure": "a calculated one from the Alexandria database"}, "ground_state": {"method": "r²SCAN+rVV10", "program": "dft", "energy_above_hull_meV_per_atom": 132}, "notes_on_the_results": {"notes": ["By their coarse meshes of k-points, the list's energies can be several meV off.", "The crystal's relaxation moved far from the starting structure.", "The magnetic order is undecided, since the lowest states are too close to rank with confidence. One of them has a net moment of 4.0 μB per formula unit, and the values are for another. Spins are opposed in all of the Np–Np pairs at 6.49 Å and in none at 7.40 Å. The spins form alternating (001) layers, 6.5 Å apart. With its spins parallel, the net moment is 4.00 μB per formula unit, which counts the spin outside the spheres too.", "This is the lowest state found from ten collinear starts. The list's distances and energies, per Np, are from rougher runs with fewer k-points, on the structure relaxed from parallel spins. With the full k-points, and relaxed only where that promised a gain, this state lies 0.9 meV per Np below parallel spins. Relaxing this order promised next to no gain, so its structure is the one to which the parallel start relaxed. The gap depends on the order: in r²SCAN+rVV10 and on the same k-points, another state, with a net moment of 4.0 μB per formula unit, has a gap that is 0.13 eV narrower. The list leaves out further states, from +332 up."]}}